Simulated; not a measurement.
{"formula": "MgZnTe2", "space_group": "Pmn2_1", "property": "Seebeck coefficient against doping and temperature", "of": {"carriers": "holes"}, "method": {"name": "Boltzmann equation at a constant relaxation time, on r²SCAN's bands with spin–orbit coupling and without rVV10", "program": "The DFT code and BoltzTraP2 26.3.1", "known_error": "In our only tests with gaps over 1 eV in r²SCAN, on three oxides and TiCoSb, whose gaps reach 2.2 eV, it fell short of all 14 measured coefficients, typically by a third."}, "notes": ["BoltzTraP2 interpolated the bands from 190 k-points that symmetry leaves distinct, and misses further points near the edges by about 2 meV.", "Each mass is that of one parabolic band with as many holes and the same conductivity or Seebeck coefficient.", "The values without an axis are for grains of all orientations side by side.", "While one sign of carrier conducts, the coefficient depends on how the relaxation time changes with energy, and not on its length. The second set of values has scattering in proportion to the density of states, which in doped crystals missed measurements by more, nearly always falling short, and sometimes had the wrong sign.", "The highest power factor is sought among the dopings of 10¹⁷ to 10²¹ per cm³ that give the coefficient the carriers' own sign, and leave the Fermi level within 0.5 eV of the gap.", "Doping only moves the Fermi level in the static crystal's bands, which is crude at 10²¹ per cm³. Phonon drag and polarons are left out, and whether the crystal can be so doped or so heated isn't calculated.", "The remaining notes are on the crystal's structure and ground state.", "The gap in r²SCAN+rVV10 is typically 20 to 30% too narrow, by our tests.", "With spin–orbit coupling a gap in r²SCAN+rVV10 is usually too narrow, so it needn't be nearer the real one than the gap without."], "caution": "The crystal's structure or ground state is in some doubt; see the notes after the results.", "values": {"net_doping_per_cm3": [1e+18, 1e+19, 1e+20, 1e+21], "seebeck_coefficient_microvolt_per_K": {"300 K": [487, 296, 134, 35], "600 K": [595, 398, 210, 67], "900 K": [651, 453, 260, 97]}, "seebeck_coefficient_with_scattering_by_density_of_states_microvolt_per_K": {"300 K": [389, 207, 88, 15], "600 K": [520, 325, 154, 33], "900 K": [584, 387, 201, 50]}, "seebeck_coefficient_by_axis_microvolt_per_K": {"a": {"300 K": [462, 273, 125, 36], "600 K": [582, 386, 204, 71], "900 K": [646, 449, 258, 104]}, "b": {"300 K": [500, 307, 137, 33], "600 K": [600, 403, 213, 64], "900 K": [652, 454, 260, 90]}, "c": {"300 K": [516, 321, 141, 34], "600 K": [605, 407, 215, 66], "900 K": [655, 457, 262, 95]}}, "conductivity_over_relaxation_time_1e18_per_ohm_m_s": {"300 K": [0.036, 0.35, 3.4, 29], "600 K": [0.033, 0.33, 3.3, 29], "900 K": [0.032, 0.32, 3.1, 27]}, "conductivity_over_relaxation_time_by_axis_1e18_per_ohm_m_s": {"a": {"300 K": [0.048, 0.45, 3.7, 31], "600 K": [0.038, 0.37, 3.5, 30], "900 K": [0.034, 0.34, 3.3, 29]}, "b": {"300 K": [0.03, 0.3, 3.0, 27], "600 K": [0.029, 0.29, 2.9, 26], "900 K": [0.028, 0.28, 2.8, 24]}, "c": {"300 K": [0.031, 0.31, 3.4, 31], "600 K": [0.033, 0.33, 3.3, 30], "900 K": [0.032, 0.32, 3.2, 28]}}, "fermi_level_below_the_valence_band_top_eV": {"300 K": [-0.07, -0.01, 0.08, 0.31], "600 K": [-0.21, -0.09, 0.04, 0.3], "900 K": [-0.38, -0.2, -0.01, 0.29]}, "conductivity_mass_in_electron_masses": {"300 K": [0.78, 0.8, 0.84, 0.96], "600 K": [0.85, 0.85, 0.87, 0.99], "900 K": [0.89, 0.89, 0.91, 1.0]}, "seebeck_mass_in_electron_masses": {"300 K": [0.95, 0.99, 1.1, 1.2], "600 K": [1.1, 1.1, 1.1, 1.2], "900 K": [1.1, 1.1, 1.1, 1.2]}, "highest_power_factor_over_relaxation_time_1e10_W_per_m_K2_s": {"300 K": 6.0, "600 K": 17, "900 K": 29}, "doping_at_that_power_factor_per_cm3": {"300 K": 1e+20, "600 K": 3e+20, "900 K": 5e+20}, "seebeck_coefficient_at_that_power_factor_microvolt_per_K": {"300 K": 122, "600 K": 134, "900 K": 144}, "gap_of_these_bands_eV": 2.08}, "structure": {"cell": {"a": 4.396, "b": 7.728, "c": 7.226}, "sites": [["Mg", "2a", 0, 0.086, 0], ["Zn", "2a", 0, 0.4233, 0.4981], ["Te", "2a", 0, 0.0997, 0.617], ["Te", "2a", 0, 0.4262, 0.1305]], "relaxed_in": "r²SCAN+rVV10", "starting_structure": "a calculated one from the Alexandria database"}, "ground_state": {"method": "r²SCAN+rVV10", "program": "dft", "energy_above_hull_meV_per_atom": 21, "magnetic_order": "none"}, "notes_on_the_results": {"notes": ["The bands have a gap of 2.08 eV, against a gap of 2.33 eV without spin–orbit coupling.", "Within 0.3 eV of their top, the valence bands have maxima at Γ (one valley) and at Γ (one valley, 0.04 eV lower).", "The remaining notes are on the crystal's structure and ground state.", "Another structure of this formula, one from Alexandria in space group I-42d, lies 5 meV per atom below the crystal."]}, "run_times": {"this_property": ["r²SCAN single point, 2 runs (8 atoms): 13 s (54 k-points) and 19 s (160 k-points) on 4 vCPUs (AMD EPYC).", "r²SCAN single point with band energies, 2 runs (8 atoms, 54 k-points): 11 s (bands at 4 k-points) and 24 s (bands at 68 k-points) on 4 vCPUs (AMD EPYC).", "r²SCAN+SOC single point with band energies, 4 runs (8 atoms, 54 k-points): from 17 s (bands at 26 k-points) to 35 s (bands at 95 k-points) on 16 vCPUs (Intel Xeon), summing to 1.7 min.", "BoltzTraP2, band interpolation and Boltzmann transport (8 atoms, 18 bands, 190 irreducible k-points): 11 s on 4 vCPUs (Intel Xeon).", "BoltzTraP2, band interpolation and search for valleys (8 atoms, 18 bands, 190 irreducible k-points): 7 s on 4 vCPUs (Intel Xeon).", "Together these used 33 vCPU-minutes."]}}